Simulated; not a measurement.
{"material": "amorphous Ge₄₂S₃₅Se₂₃", "nominal_atomic_percent": {"Ge": 42.0, "S": 35.0, "Se": 23.0}, "how_its_cells_were_made": "A learned potential (a NEP) cooled 6 melts of about 100 atoms (starting temperature 1200 K) at 0.7 K/ps, under 0.3 GPa, and another, PET-MAD, annealed them. VASP, in r²SCAN+rVV10 without spin, then relaxed each glass's atoms and volume at 0 K. The melts were cooled under a load, which was chosen to bring six trial glasses near their measured densities. So fast a quench leaves more disorder than a real glass has, and the composition may really crystallise or unmix.", "cells": 6, "density": {"method": "The volume that VASP's r²SCAN+rVV10 gave after the learned potential's quench.", "known_error": "It was about 4% under the measured density in 32 chalcogenide glasses and films.", "g_per_cm3": 3.83}, "thermal_conductivity": {"method": "Calculated by the harmonic theory of Allen and Feldman, in r²SCAN+rVV10 without spin, by our plane-wave PAW DFT code. That relaxed each cell's atoms again at its volume, to 0.003 eV/Å, and found its force constants by perturbation theory, at 300 eV and Γ. They were interpolated to 4×4×4 wavevectors, with the long-ranged forces of the Born charges. Those forces are left out in cells 4 and 5, and the levels there are smeared by 0.05 eV. A mode's diffusivity sums its couplings to the others by the heat flux, and we gave that sum's delta function a Gaussian's standard deviation of 0.51 to 0.52 meV, which is four spacings of the lower half of the modes. The modes have Bose–Einstein statistics, and the structure is frozen at every temperature. Anharmonicity, the long free paths of sound waves, any electrons' heat and a film's interfaces are left out.", "known_error": "It usually reads low, and it failed its check on changes. For about 35 chalcogenide glasses and films at room temperature, it gave a median of about 0.75 of the measured value, and 0.6 to 1.15 for eight in ten. Most bulk selenides read about 0.7, as did Ge₂Sb₂Te₅, the best-measured film, while one laboratory's films and two Te-rich glasses mostly read high. It followed the changes among bulk Ge–Ga–Se glasses, but among like tellurides it did worse than assuming none. Other temperatures are unchecked, and many such glasses soften or crystallise below 600 K.", "numerical_tests": "In tests on about ten chalcogenide cells, another k-point moved the value at 300 K by up to 4%, and the recommended 500 eV by about 1% at most. Leaving out the Born charges' forces lowered it by 2 to 6%. VASP's force constants, with our own sum, gave 7% more in one cell. Twice the atoms moved GeSe₂'s by −1 ± 3%.", "at_300_k_w_per_m_k": 0.199, "its_standard_error_over_the_cells": 0.005, "by_cell_at_300_k_w_per_m_k": {"1": 0.181, "2": 0.212, "3": 0.207, "4": 0.205, "5": 0.195, "6": 0.193}, "thermal_diffusivity_at_300_k_mm2_per_s": 0.135, "by_temperature_w_per_m_k": {"100 K": 0.169, "150 K": 0.185, "200 K": 0.193, "250 K": 0.197, "300 K": 0.199, "400 K": 0.202, "500 K": 0.203, "600 K": 0.204}, "notes_on_the_results": {"cautions": ["Cell 5: Its response to a field was very uneven, or off by over 10% by the program's estimate, so it was run again without the field."]}}, "minimum_thermal_conductivity": {"method": "Cahill and Pohl's formula, for comparison, with the speeds of sound from Voigt's averages of VASP's r²SCAN+rVV10 elastic constants. For those a learned potential proposed how the ions follow a strain.", "known_error": "It reads high. For about 35 chalcogenides, the value at 300 K was a median 1.3 times the measured one, and 1.1 to 2.1 for eight in ten. Such cells' Young's moduli average about 14% under the measured ones, so the speeds are probably a little low.", "longitudinal_and_transverse_speeds_km_per_s": [2.87, 1.61], "at_300_k_w_per_m_k": 0.38, "at_high_temperature_w_per_m_k": 0.39}, "thermodynamics": {"method": "Our harmonic sums over the same r²SCAN+rVV10 modes of our DFT code, at constant volume.", "known_error": "They weren't checked against measurements. They leave out anharmonicity, expansion, the glass transition and the configurational entropy.", "heat_capacity_j_per_g_k": {"100 K": 0.25, "150 K": 0.314, "200 K": 0.35, "250 K": 0.371, "300 K": 0.383, "400 K": 0.397, "500 K": 0.404, "600 K": 0.407}, "vibrational_entropy_at_300_k_j_per_k_and_mole_of_atoms": 35.2, "zero_point_energy_mev_per_atom": 34.1}, "vibrations": {"method": "Our sums over the same harmonic r²SCAN+rVV10 modes and Allen–Feldman diffusivities of our DFT code, with the cells pooled. A participation ratio is 1 where all atoms share a mode's energy equally.", "known_error": "They weren't checked against measurements. In four cells of various glasses, VASP's wavenumbers agreed within about 5 cm⁻¹ (root mean square). So small a cell describes the lowest band poorly, and overstates a localised mode's participation ratio.", "columns": ["per cent of the modes", "their mean diffusivity in mm²/s", "per cent of the conductivity at 300 K", "their mean participation ratio at Γ", "per cent of the infrared intensity at Γ, by the Born charges of cells 1, 2, 3 and 6"], "by_wavenumber_per_cm": {"0 to 50": [9.8, 0.403, 31.5, 0.39, 1.0], "50 to 100": [21.0, 0.216, 36.1, 0.44, 3.7], "100 to 150": [17.2, 0.125, 16.7, 0.39, 7.4], "150 to 200": [12.1, 0.065, 5.9, 0.23, 10.9], "200 to 250": [10.5, 0.042, 3.2, 0.16, 14.0], "250 to 300": [10.1, 0.041, 2.9, 0.13, 19.3], "300 to 350": [7.5, 0.033, 1.6, 0.1, 18.2], "350 to 400": [8.9, 0.033, 1.8, 0.09, 19.8], "400 to 450": [3.0, 0.017, 0.3, 0.05, 5.6]}}, "dielectric_response": {"method": "Perturbation theory in r²SCAN+rVV10 by our DFT code, on one shifted k-point, with the ions' part from the harmonic modes at Γ. One soft mode can dominate that part in a cell, so these are medians over cells 1, 2, 3 and 6.", "known_error": "These weren't checked against measurements, and defect levels in a quenched cell's gap can inflate them. In 99 chalcogenide cells the electronic constant was a median 6% above that of a method in VASP, and the static one 9%. In cell 3, the program warned that the k-points may be too few for this response.", "electronic_dielectric_constant": 7.52, "static_dielectric_constant": 13.2, "mean_born_charges_e": {"Ge": 2.3, "S": -1.74, "Se": -1.53}}, "run_times": ["r²SCAN+rVV10 relaxation, perturbation theory with a field and Allen–Feldman sums in our DFT code, 5 runs (100 atoms): 670 to 924 s each on 16 vCPUs (AMD EPYC).", "r²SCAN+rVV10 relaxation, perturbation theory and Allen–Feldman sums in our DFT code, 2 runs (100 atoms): 639 to 668 s each on 16 vCPUs (AMD EPYC)."]}